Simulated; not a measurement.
{"property": "XPS core-level shifts at a defect", "host": "4H-SiC", "formula": "SiC", "space_group": "P6_3mc", "defect": "N on a site of C next to an interstitial F", "symbol": "N_C–F_i(0)", "charge": 0, "series": ["Core-level shifts of N in 4H-SiC", "Core-level shifts of F in 4H-SiC", "Core-level shifts of the host's atoms around a guest on a site of C next to an interstitial F in 4H-SiC"], "method": "Every value is calculated by DFT, and not measured, in the plane-wave PAW program VASP 6.6.1. The cell has 160 sites, on a lattice from r²SCAN in our DFT code, with one mean-value k-point, a cutoff of 410 eV and the PAW files C, F, N and Si_GW. The start is the lowest state of this charge in an earlier search of many sites, shapes and spins, in r²SCAN and HSE06. Its relaxation is in the meta-GGA r²SCAN, as a closed shell. That state's bonds, charges and core levels are used to choose at most three atoms, within 5.5 Å of the defect. On that structure, r²SCAN, the screened hybrid HSE06 and the GGA PBEsol give each one's binding energy as the difference of two total energies (ΔSCF), without and with a whole core hole. Its electron leaves the cell, the valence electrons relax, and the atoms and the other core electrons are held. The hole has no spin, and there is no spin–orbit coupling. Such an energy holds a constant of the PAW file, so only its shift is given, from a reference in the same supercell. Our own code aligns each cell with the perfect one by its far atoms' core levels, and takes out the potential of a charged defect's images, as Kumagai and Oba's point charges (Phys. Rev. B 89, 195205) in the crystal's calculated static permittivity. Bader charges are from critic2, with the smooth valence density summed in the whole density's basins, so they can differ from all-electron ones. The warm-ups start from neutral atoms' density, which in a charged cell draws a harmless warning from VASP's mixer (BRMIX).", "definitions": "A positive shift is to a higher binding energy. It's that between two peaks of one sample, with one Fermi level, in the limit of few defects. A defect that moves the Fermi level also moves all the peaks together, which isn't counted. A charged defect's own potential is counted, with no screening by free carriers or by a nearby defect of the other sign. The initial-state part is from the Kohn–Sham core level in the ground state, and the screening part is the rest, which is negative where the electrons screen the hole better than at the reference. The final state is the one that an SCF with a closed shell reached, and there are no satellites, widths or intensities. Few atoms lie beside a dilute defect, so a shift doesn't show that its peak could be seen. A small v is a vacancy.", "lab_check": "This method missed its lab check, whose mark was a mean miss of 25%. On 36 shifts of a host's atom with one or two known bonds changed, r²SCAN's mean miss was 0.63 eV, or 56% of the measured shifts' mean size (59% in HSE06 and 52% in PBEsol). Of the 34 that were measured at 0.3 eV or more, it gave 33 the right sign and 1 almost no shift, but it gave the smaller shift of Si–H in silicon the wrong sign. All are lines of O, C, Si, Ge or As, so no metal's line was checked, and none was measured at a lone defect in a bulk crystal. They are of the same bond at a surface, at an interface or in a film, where its strain, screening and charge differ. Our shift was too large in 13 of the 14 where our defect was charged (mostly O–H), and too small in 15 of the 22 where it was neutral. On 6 shifts between two forms of a guest, mostly in heavily doped or implanted samples, r²SCAN's mean miss was 2.55 eV (89%), with every sign right. Most of that miss is from two shifts in SiO₂ between forms of opposite charge, which it made about 2.5 times too large.", "known_error": "In our tests in r²SCAN, a cell about twice as large moved 35 shifts at 16 charged defects by a mean 0.02 eV (1.5% of their mean size) and at most 0.08, and 12 shifts at 6 neutral ones by a mean 0.04 eV (6%) and at most 0.15, at a deep defect in silicon. A cutoff of 600 eV with harder PAW files for the light elements moved 20 shifts by a mean 0.01 eV (0.7%). Like atoms' core levels in the perfect cells differ by up to 0.04 eV, and mostly by under 0.01, so a shift of under 0.1 eV means little. Searching 61 defects again, with three times the random moves, found a lower state at 7 of their 183 stable charges (4%).", "notes": ["In our tests on a few gas molecules, the frozen core of this PAW file for Si made Si 2p shifts about 10% larger than all-electron ΔSCF's in PySCF with bonds to F or Cl, and about 20% with bonds to O."], "lines": [{"line": "N 1s", "atom": "N1", "which": "the defect's own N", "neighbours_in_r²SCAN": "4 Si at 1.82 to 2.02 Å and 1 F at 2.21 Å", "Bader_charge_in_r²SCAN_e": -2.26, "against": "the line of N_C(+1) in the same crystal", "shift_eV": {"r²SCAN": -0.98, "HSE06": -0.98, "PBEsol": -0.92}, "agreement_between_methods": "The three methods agree on the sign. They span 0.06 eV, or 6% of their mean size.", "parts_in_r²SCAN_eV": {"initial_state": -1.0, "screening": 0.02}, "alignment_and_images_included_in_r²SCAN_eV": -0.29, "reference_sites_in_r²SCAN": [{"neighbours": "4 Si at 1.91 to 1.92 Å", "Bader_charge_e": -2.29}]}, {"line": "F 1s", "atom": "F2", "which": "the defect's own F", "neighbours_in_r²SCAN": "3 Si at 1.80 to 1.98 Å, 1 N at 2.21 Å and 4 C at 2.26 to 2.29 Å", "Bader_charge_in_r²SCAN_e": -0.98, "against": "the line of F_C(+1) in the same crystal", "shift_eV": {"r²SCAN": -1.72, "HSE06": -1.75, "PBEsol": -1.57}, "agreement_between_methods": "The three methods agree on the sign. They span 0.18 eV, or 11% of their mean size.", "parts_in_r²SCAN_eV": {"initial_state": -1.93, "screening": 0.21}, "alignment_and_images_included_in_r²SCAN_eV": -0.28, "reference_sites_in_r²SCAN": [{"neighbours": "2 Si at 1.79 to 1.80 Å", "Bader_charge_e": -0.99}]}, {"line": "Si 2p", "atom": "Si3", "which": "the Si whose bonds the defect changes most, or one of several such, which is on or near a site of its own, 1.8 Å from the nearest part of the defect", "neighbours_in_r²SCAN": "1 F at 1.80 Å, 3 C at 1.89 to 1.92 Å and 1 N at 2.02 Å", "Bader_charge_in_r²SCAN_e": 2.79, "against": "the line of Si on the same kind of site in the perfect crystal", "shift_eV": {"r²SCAN": 0.93, "HSE06": 0.95, "PBEsol": 0.85}, "shift_from_the_mean_line_of_all_its_sites_eV": {"r²SCAN": 0.94, "HSE06": 0.96, "PBEsol": 0.87}, "agreement_between_methods": "The three methods agree on the sign. They span 0.10 eV, or 11% of their mean size.", "parts_in_r²SCAN_eV": {"initial_state": 0.92, "screening": 0.01}, "alignment_and_images_included_in_r²SCAN_eV": 0.05, "reference_sites_in_r²SCAN": [{"share": 0.5, "neighbours": "4 C at 1.88 to 1.89 Å", "Bader_charge_e": 2.74, "shift_from_the_mean_eV": -0.02}, {"is_this_atom's": true, "share": 0.5, "neighbours": "4 C at 1.89 to 1.90 Å", "Bader_charge_e": 2.73, "shift_from_the_mean_eV": 0.02}]}], "structure_in_r²SCAN": {"shape": "One N lies on a 4-fold site of C, with 4 Si at 1.82 to 2.02 Å and 1 F at 2.21 Å. One F lies between the sites, with 3 Si at 1.80 to 1.98 Å, 1 N at 2.21 Å and 4 C at 2.26 to 2.29 Å. Those two atoms are 2.21 Å apart. The site of C that holds N is of kind 2 of 2, which has 4 Si at 1.89 Å in the perfect crystal.", "largest_force_eV_per_Å": 0.02, "triplet_above_the_closed_shell_at_this_structure_and_k_point_eV": 2.96, "nearest_and_most_shifted_atoms": {"columns": "atom, x, y and z (Å from the defect's middle), Bader charge (e), and initial-state shift (eV; C 1s, F 1s, N 1s and Si 2p) from its own site in the perfect crystal, or for one of the defect's own atoms from its reference", "rows": ["N1 0.774 0.448 -0.647 -2.26 -1.00", "F2 -0.774 -0.448 0.648 -0.98 -1.93", "Si3 0.635 -1.422 0.103 +2.79 +0.92", "Si4 -0.913 1.260 0.103 +2.79 +0.92", "Si5 2.230 1.287 0.059 +2.79 +0.49", "Si6 0.684 0.396 -2.473 +2.80 +0.50", "Si7 -2.418 -1.396 0.069 +2.74 +0.15", "C8 0.732 -1.430 2.019 -2.67 -0.10", "C9 -0.872 1.348 2.019 -2.67 -0.10", "C10 -0.880 -2.364 -0.607 -2.69 -0.30", "C11 -2.487 0.420 -0.606 -2.69 -0.31", "C12 -2.452 -1.416 1.997 -2.67 -0.11", "Si13 0.665 0.384 2.619 +2.71 +0.09", "Si14 -0.874 -2.292 2.605 +2.71 +0.02", "Si15 -2.422 0.388 2.605 +2.71 +0.02", "C16 2.196 3.049 -0.554 -2.74 +0.10", "Si17 2.235 -2.302 2.630 +2.75 -0.23", "Si18 -0.877 3.086 2.630 +2.75 -0.23"]}, "references": {"F_C(+1)": "One F lies 0.86 Å from a 4-fold site of C, with 2 Si at 1.79 to 1.80 Å. The site of C that holds F is of kind 2 of 2, which has 4 Si at 1.89 Å in the perfect crystal.", "N_C(+1)": "One N lies on a 4-fold site of C, with 4 Si at 1.91 to 1.92 Å. The site of C that holds N is of kind 1 of 2, which has 4 Si at 1.88 to 1.90 Å in the perfect crystal."}, "primitive_cell_Å": ["3.0779 0.0000 0.0000", "-1.5390 2.6655 0.0000", "0.0000 0.0000 10.0772"], "supercell_matrix": [[0, 4, 0], [2, -1, -1], [-5, -2, 0]], "nearest_image_Å": 12.3}, "run_times": ["r²SCAN relaxation in VASP, with core levels and a triplet's single point, 3 runs (160 to 161 atoms): 307 to 634 s each on 16 vCPUs (AMD EPYC).", "r²SCAN relaxation of the perfect cell in VASP, with core levels and Bader charges (160 atoms): 369 s on 16 vCPUs (AMD EPYC).", "r²SCAN single point in VASP, and its Bader charges in critic2, 4 runs (160 to 161 atoms): 179 to 254 s each on 16 vCPUs (AMD EPYC, Intel Xeon).", "r²SCAN single points without a core hole and with each, in VASP, from a semilocal warm-up, 5 runs (160 to 161 atoms): 234 to 752 s each on 16 vCPUs (AMD EPYC, Intel Xeon).", "HSE06 single point without a core hole, in VASP, from a semilocal warm-up, 4 runs (160 to 161 atoms): 336 to 784 s each on 16 vCPUs (AMD EPYC, Intel Xeon).", "HSE06 single point with a core hole, in VASP, from a semilocal warm-up, 9 runs (160 to 161 atoms): 377 to 755 s each on 16 vCPUs (AMD EPYC).", "PBEsol single points without a core hole and with each, in VASP, from a semilocal warm-up, 5 runs (160 to 161 atoms): 180 to 266 s each on 16 vCPUs (AMD EPYC).", "PBEsol single point without a core hole, in VASP, from a semilocal warm-up (160 atoms): 72 s on 16 vCPUs (AMD EPYC)."]}